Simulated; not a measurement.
{"formula": "Nb2Co5GaB2", "space_group": "P4/mbm", "property": "Bader charges", "method": {"name": "r²SCAN, with Bader's analysis of the density", "program": "our DFT code", "known_error": "In our tests on over 100 crystals, our DFT code's and VASP's mean charges of an element differed by 0.01 e in the median, and by about 0.3 e at most, in perchlorates, where our DFT code's match a calculation with all the electrons."}, "notes": ["Sites are numbered by element in the order of the structure's list, and are given only where an element's atoms differ by 0.05 e or more.", "A Bader charge is not an oxidation state: in a salt it's usually smaller, and in an alloy it also counts how the atoms share the space.", "Our own script averages the atoms' charges, and gives any maximum of the density on a bond between two like atoms of a non-metal or metalloid to those atoms.", "Electrons between the atoms, as in an electride, count as an atom's unless the density has a maximum there.", "The remaining notes are on the crystal's structure and ground state.", "r²SCAN puts the magnetic metals Cr, Fe and Co too low in energy beside many of their compounds, so one that has been made can seem unstable, most of all where that element is among its competing phases.", "r²SCAN can give a metal moments that are too large, or that the real one lacks, and can choose the wrong order."], "caution": "The crystal's structure or ground state is in some doubt; see the notes after the results.", "values": {"mean_charges_e": {"Nb": 1.23, "Co": -0.29, "Ga": 0.15, "B": -0.58}, "charges_of_unlike_sites_e": {"Co1": -0.23, "Co2": -0.31}, "mean_basin_volumes_Å3": {"Nb": 12.7, "Co": 11.2, "Ga": 12.4, "B": 7.9}}, "structure": {"cell": {"a": 8.73, "c": 2.878}, "sites": [["Nb", "4g", 0.178, 0.678, 0], ["Co", "2c", 0, 0.5, 0.5], ["Co", "8j", 0.0665, 0.2216, 0.5], ["Ga", "2a", 0, 0, 0], ["B", "4g", 0.3797, 0.8797, 0]], "relaxed_in": "r²SCAN", "starting_structure": "a calculated one from the Alexandria database"}, "ground_state": {"method": "r²SCAN", "program": "our DFT code", "energy_above_hull_meV_per_atom": 24, "magnetic_order": "ferromagnetic", "kind_of_order_is_decided_in_this_method": false}, "notes_on_the_results": {"notes": ["The remaining notes are on the crystal's structure and ground state.", "The magnetic order is undecided, since the lowest states are too close to rank with confidence."]}, "run_times": {"this_property": ["Our DFT code, r²SCAN single point with Bader charges (20 atoms, 384 k-points, spin-polarised): 69 s on 16 vCPUs (AMD EPYC)."]}}